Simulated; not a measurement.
{"series": "A molecule breaks one of a surface atom's bonds (the etchant: Cl₂; the proton's relay: none; the surface: Si(110), with one H on each top Si atom; the site: 1; the atom's end groups at first: Cl; the kind of bond: one to the solid; the earlier steps' gas: HCl)", "what_changes": "the number of earlier steps on that atom, and where an atom has unlike bonds the one that breaks", "about": "These values are gathered from the members' own records, and the series may have further members that aren't given here. A pair of members is compared in the methods that have both. The methods disagree on it if two put it in opposite orders, each by more than any stated margin, and it's otherwise too close to tell if one is within that margin. Signs are counted likewise. A percentage is null where the mean size is within the margin. Agreement between methods doesn't show that they're right.", "quantities": [{"quantity": "the reaction energy, in eV", "methods_and_checks": [{"for": ["0, (*Si)(*SiH)₂SiCl, bond to *Si (a back bond)"], "about": "Plane-wave PAW DFT on slabs in VASP 6.6.1, with no zero-point terms. A learned potential proposed the structures, r²SCAN+rVV10 converged them, and any other method is a single point on those. Where 17 saddles from the same search were set against experiments, mostly for small molecules on silicon and metals, r²SCAN+rVV10's energy from the gas was off by 0.38 eV on average (70% of their mean size), and too low in 16. Against seven measured activation energies of eliminations from silanes, halodisilanes and germanes in the gas, r²SCAN+rVV10 with zero-point terms was off by 0.18 eV on average (8%), and missed our mark on the changes between like reactions (0.28 eV off, or about 100% of their mean size). On those molecules ωB97M-V (7%) and CCSD(T) (5%) met our marks. The highest step of one atom's removal didn't predict the measured activation energies of eight whole etches of Si and SiO₂, and missed our mark. Three of those, all by halogens or their atoms, had a stage for which no path to a stable product was found, and the other five were off by 0.8 eV on average (about 80%). These checks, and any counts of repeated searches, are from calculations in our DFT code, another code. The quickest 26 of 28 steps that were searched afresh in both codes had the same sort of outcome, though in one a search found only a part of the path. Their r²SCAN+rVV10 barriers and other energies differed by a mean 0.018 eV (under 2%), and by at most 0.05 eV but for two reaction energies (0.13 and 0.28 eV), whose searches probably found different products. The other 2 weren't compared. RPBE has no dispersion term, so can put a state that dispersion binds, as it does a large adsorbed molecule, far too high. The methods' agreement is therefore also counted without it."}, {"for": ["1, (*Si)(*SiH)SiCl₂, bond to *Si (a back bond)"], "about": "Plane-wave PAW DFT on slabs in VASP 6.6.1, with no zero-point terms. A learned potential proposed the structures, r²SCAN+rVV10 converged them, and any other method is a single point on those. Where 17 saddles from the same search were set against experiments, mostly for small molecules on silicon and metals, r²SCAN+rVV10's energy from the gas was off by 0.38 eV on average (70% of their mean size), and too low in 16. Against seven measured activation energies of eliminations from silanes, halodisilanes and germanes in the gas, r²SCAN+rVV10 with zero-point terms was off by 0.18 eV on average (8%), and missed our mark on the changes between like reactions (0.28 eV off, or about 100% of their mean size). On those molecules ωB97M-V (7%) and CCSD(T) (5%) met our marks. The highest step of one atom's removal didn't predict the measured activation energies of eight whole etches of Si and SiO₂, and missed our mark. Three of those, all by halogens or their atoms, had a stage for which no path to a stable product was found, and the other five were off by 0.8 eV on average (about 80%). These checks, and any counts of repeated searches, are from calculations in our DFT code, another code. The quickest 26 of 28 steps that were searched afresh in both codes had the same sort of outcome, though in one a search found only a part of the path. Their r²SCAN+rVV10 barriers and other energies differed by a mean 0.018 eV (under 2%), and by at most 0.05 eV but for two reaction energies (0.13 and 0.28 eV), whose searches probably found different products. The other 2 weren't compared. RPBE has no dispersion term, so can put a state that dispersion binds, as it does a large adsorbed molecule, far too high. The methods' agreement is therefore also counted without it. A value “on a cluster” is a hybrid's on the slab, corrected to the named method on a cluster that is cut from it, and so isn't independent of that hybrid's."}], "members": [{"member": "0, (*Si)(*SiH)₂SiCl, bond to *Si (a back bond)", "note": "Its own record lists a doubt. A search for the etchant's first reaction there has a record of its own.", "r²SCAN+rVV10": -2.45, "HSE06-D3(BJ)": -2.33, "rev-vdW-DF2": -2.3, "RPBE": -1.63}, {"member": "1, (*Si)(*SiH)SiCl₂, bond to *Si (a back bond)", "note": "Its own record lists a doubt. Earlier steps pressed their atoms into a tight place, and the value includes the relief of any strain there.", "r²SCAN+rVV10": -4.35, "HSE06-D3(BJ)": -4.11, "rev-vdW-DF2": -4.02, "RPBE": -3.74, "ωB97M-V on a cluster": -4.39}], "agreement": {"margin": 0.03, "all methods but RPBE and ωB97M-V on a cluster": {"on_each_member's_sign": {"agree": 2, "disagree": 0}, "on_each_pair's_order": {"agree": 1, "disagree": 0}}, "all methods": {"on_each_member's_sign": {"agree": 2, "disagree": 0}, "on_each_pair's_order": {"agree": 1, "disagree": 0}}, "HSE06-D3(BJ) against r²SCAN+rVV10": {"on_each_member's_sign": {"agree": 2, "disagree": 0}, "on_each_pair's_order": {"agree": 1, "disagree": 0}, "mean_difference": 0.18, "mean_absolute_difference_as_percent_of_the_mean_size": 5.3, "mean_absolute_difference_in_changes_between_members_as_percent_of_their_mean_size": 6.3}, "rev-vdW-DF2 against r²SCAN+rVV10": {"on_each_member's_sign": {"agree": 2, "disagree": 0}, "on_each_pair's_order": {"agree": 1, "disagree": 0}, "mean_difference": 0.24, "mean_absolute_difference_as_percent_of_the_mean_size": 7.1, "mean_absolute_difference_in_changes_between_members_as_percent_of_their_mean_size": 9.5}, "RPBE against r²SCAN+rVV10": {"on_each_member's_sign": {"agree": 2, "disagree": 0}, "on_each_pair's_order": {"agree": 1, "disagree": 0}, "mean_difference": 0.715, "mean_absolute_difference_as_percent_of_the_mean_size": 21.0, "mean_absolute_difference_in_changes_between_members_as_percent_of_their_mean_size": 11.1}}}]}